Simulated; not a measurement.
{"formula": "C12H10Cl3NO3S", "space_group": "P2_1/m", "property": "Bader charges", "method": {"name": "r²SCAN+rVV10, with Bader's analysis of the density", "program": "our DFT code", "known_error": "In our tests on over 100 crystals, our DFT code's and VASP's mean charges of an element differed by 0.01 e in the median, and by about 0.3 e at most, in perchlorates, where our DFT code's match a calculation with all the electrons."}, "notes": ["Sites are numbered by element in the order of the structure's list, and are given only where an element's atoms differ by 0.05 e or more.", "A Bader charge is not an oxidation state: in a salt it's usually smaller, and in an alloy it also counts how the atoms share the space.", "Our own script averages the atoms' charges, and gives any maximum of the density on a bond between two like atoms of a non-metal or metalloid to those atoms.", "The remaining notes are on the crystal's structure and ground state.", "In a crystal of molecules, the gap in r²SCAN+rVV10 was typically 35 to 45% narrower than by G₀W₀ in our tests."], "values": {"mean_charges_e": {"C": 0.04, "H": 0.23, "O": -1.42, "N": -1.23, "S": 3.41, "Cl": -0.24}, "charges_of_unlike_sites_e": {"C1": 0.03, "C2": 0.09, "C3": 0.03, "C4": 0.01, "C5": 0.03, "C6": 0.0, "C7": 0.01, "C8": -0.18, "C9": 0.06, "C10": 0.03, "C11": 0.03, "C12": 0.32, "H1": 0.09, "H2": 0.08, "H3": 0.11, "H4": 0.09, "H5": 0.08, "H6": 0.13, "H7": 0.13, "H8": 0.53, "H9": 0.54}, "mean_basin_volumes_Å3": {"C": 10.4, "H": 5.0, "O": 17.1, "N": 13.1, "S": 5.0, "Cl": 30.9}}, "structure": {"cell": {"a": 9.762, "b": 6.541, "c": 10.756, "beta": 95.49}, "sites": [["C", "2e", -0.0054, 0.25, 0.03], ["C", "2e", 0.0564, 0.25, 0.9189], ["C", "2e", 0.2897, 0.25, 0.3848], ["C", "2e", 0.3476, 0.25, 0.2715], ["C", "2e", 0.3699, 0.25, 0.4983], ["C", "2e", 0.4897, 0.25, 0.2723], ["C", "2e", 0.5121, 0.25, 0.4981], ["C", "2e", 0.5712, 0.25, 0.3858], ["C", "2e", 0.7727, 0.25, 0.9151], ["C", "2e", 0.8322, 0.25, 0.8031], ["C", "2e", 0.8525, 0.25, 0.0291], ["C", "2e", 0.9747, 0.25, 0.8054], ["H", "2e", 0.0577, 0.25, 0.1184], ["H", "2e", 0.2833, 0.25, 0.1838], ["H", "2e", 0.3233, 0.25, 0.5855], ["H", "2e", 0.5363, 0.25, 0.1848], ["H", "2e", 0.5764, 0.25, 0.5859], ["H", "2e", 0.7702, 0.25, 0.7142], ["H", "2e", 0.8056, 0.25, 0.1162], ["H", "2e", 0.9605, 0.25, 0.6138], ["H", "4f", 0.0992, 0.1215, 0.6805], ["O", "2e", 0.8094, 0.25, 0.5138], ["O", "4f", 0.2155, 0.5656, 0.6851], ["N", "2e", 0.0364, 0.25, 0.6881], ["S", "2e", 0.752, 0.25, 0.3834], ["Cl", "2e", 0.1112, 0.25, 0.3832], ["Cl", "2e", 0.2335, 0.25, 0.9223], ["Cl", "2e", 0.5948, 0.25, 0.9115]], "relaxed_in": "r²SCAN+rVV10", "starting_structure": "a measured one from the Crystallography Open Database"}, "ground_state": {"method": "r²SCAN+rVV10", "program": "our DFT code", "energy_above_hull_meV_per_atom": 254, "magnetic_order": "none"}, "notes_on_the_results": {"notes": ["The remaining notes are on the crystal's structure and ground state.", "Its volume ends 5% smaller than in the measured structure from which it began. The calculation leaves out thermal and zero-point expansion."]}, "run_times": {"this_property": ["Our DFT code, r²SCAN+rVV10 single point with Bader charges (60 atoms, 60 k-points): 25 s on 16 vCPUs (AMD EPYC)."]}}